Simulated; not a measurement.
{"formula": "LaNiC2", "space_group": "Amm2", "property": "electron–phonon coupling and superconductivity", "method": {"name": "Harmonic phonons and their coupling to the electrons by linear response in r²SCAN, without spin–orbit coupling, and then the isotropic Eliashberg equations, with an assumed μ* of 0.13, the conventional value (arXiv:cond-mat/9604124), which we take at the phonons' root mean square energy", "program": "dft", "known_error": "In our tests on 39 superconductors it gave 0.3 to 5.5 times the measured transition temperature, and typically 1.3 times, on 20 its λ was typically 1.5 times the value inferred from experiment, and a few metals that hardly superconduct, or don't, got transitions of up to 12 K."}, "notes": ["The mesh of phonons stands for a supercell 11 Å wide. The electrons' smearing of 0.4 eV, with which the phonons were calculated, can hide a weak charge-density wave. For the sums over the Fermi surface, the phonons and their coupling were interpolated onto a much denser mesh.", "Spin fluctuations are left out, and if they are strong here they would lower the transition, or remove it.", "In our test, V and two compounds of Ni got three to five times their measured transitions, and other crystals that are rich in V, Cr or Ni may too.", "Our own script gets the gap at 0 K, which is Δ and not 2Δ, from the isotropic transition by Mitrović's fit, the coherence length from that gap, and the penetration depth from λ and the plasma energy, as means over directions for a crystal without defects."], "values": {"electron_phonon_coupling_lambda": 0.77, "lambda_by_the_element_that_moves": {"La": 0.24, "Ni": 0.12, "C": 0.42}, "three_lowest_branches_share_of_lambda_percent": 34, "most_strongly_coupled_share_of_the_zone_that_gives_half_of_lambda_percent": 35, "superconducting_temperature_K": 10, "superconducting_temperature_at_other_mu_star_K": {"0.10": 13, "0.16": 7.5}, "superconducting_temperature_anisotropic_K": 11, "superconducting_temperature_by_mcmillans_formula_K": 11, "superconducting_temperature_by_allen_and_dynes_formula_K": 12, "superconducting_gap_meV": 1.6, "gap_spread_percent": 47, "london_penetration_depth_nm": 83, "coherence_length_nm": 24, "sommerfeld_coefficient_with_phonon_enhancement_mJ_per_K2_per_mol_of_formula_units": 8.5, "states_of_both_spins_at_fermi_level_per_eV_per_atom": 0.51, "plasma_energy_eV": 3.2, "root_mean_square_fermi_speed_1e6_m_per_s": 0.32, "coupling_weighted_logarithmic_mean_phonon_energy_meV": 28, "coupling_weighted_root_mean_square_phonon_energy_meV": 44, "lambda_times_mean_square_phonon_energy_meV2": 1500, "phonon_energy_below_which_half_of_lambda_lies_meV": 36, "highest_phonon_energy_meV": 170}, "measured": ["The measured superconducting critical temperature is about 2.7 K, by heat capacity and magnetisation, on a single crystal (Sundar et al., arXiv:2011.02503, 2020).", "The measured Sommerfeld coefficient is 7.7 mJ/K² per mole of formula units, from 3.5 to 20 K, from the heat capacity, on a polycrystal (Chen et al., arXiv:1208.1596, 2012).", "A measured coefficient includes the enhancement of the electrons' mass by phonons and by spin fluctuations.", "Measured: Sommerfeld coefficient 1.93 mJ/(K² mol of atoms) (from 3.5 to 20 K, from the heat capacity, on a polycrystal).", "Measured: superconducting temperature 2.75 K (CeNiC2 type).", "Measured: superconducting temperature 2.7 K (CeNiC2 type)."], "structure": {"cell": {"a": 4.012, "b": 4.535, "c": 6.115}, "sites": [["La", "2a", 0, 0, 0], ["Ni", "2b", 0.5, 0, 0.389], ["C", "4e", 0.5, 0.1495, 0.6986]], "relaxed_in": "r²SCAN", "starting_structure": "a calculated one from the Materials Project"}, "ground_state": {"method": "r²SCAN", "program": "dft", "energy_above_hull_meV_per_atom": 0, "magnetic_order": "none"}, "notes_on_the_results": {"notes": ["The anisotropic transition temperature is from equations that let the gap vary over the Fermi surface, and follow the density of states away from the Fermi level. At a quarter of that temperature, the middle 90% of the states at the Fermi level have gaps of 1.21 to 1.98 meV, a spread of 47% of their mean.", "With an eighth of the points on the mesh for the Fermi surface, λ comes out within 1%, and the transition 0.2 K lower. The full mesh's density of states is within 3% of the converged one. The phonons' own mesh wasn't refined. The phonons were calculated directly at none of the wavevectors that would double the primitive cell, so an instability there could be missed."]}, "run_times": {"this_property": ["r²SCAN single point (4 atoms, 150 k-points): 6 s on 4 vCPUs (AMD EPYC).", "r²SCAN relaxation (4 atoms, 640 k-points, 4 steps): 13 s on 4 vCPUs (AMD EPYC).", "r²SCAN relaxation (4 atoms, 4,032 k-points, 4 steps): 37 s on 16 vCPUs (Intel Xeon).", "r²SCAN DFPT electron–phonon coupling with its ground state, Boltzmann resistivity and Eliashberg equations (4 atoms, 9×9×9 k-mesh, 3×3×3 q-mesh, 22×22×22 fine k- and q-mesh): 57 min on 16 vCPUs (AMD EPYC).", "Together these used 15 vCPU-hours."]}}